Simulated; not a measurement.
{"formula": "RbBeTiSe3", "space_group": "P2_1/m", "property": "orbital make-up of the electronic states", "method": {"name": "r²SCAN+rVV10, with Löwdin's projections of the states", "program": "our DFT code", "known_error": "In our tests on 61 crystals, our DFT code and VASP agreed within 0.05 eV on a centre and 1 point on a share nine times in ten, but another choice of orbitals often changes a share by 10 to 60% of itself, and typically moves a centre by 0.1 eV, or by 0.3 for an early metal's d and 0.7 for a metal's p."}, "notes": ["Our DFT code projects the states on free atoms' orbitals, made orthogonal by Löwdin's method, and our own script averages over energy, so counts and shares are approximate.", "A shell's centre is the mean energy of the middle 80% of its filled states, over all its element's atoms, and its marks are the means around their 10% and 90% points. Its count includes its share of the bonds, so a formally empty shell has one too.", "Energies are from the Fermi level, and states are counted down to −17 eV. A shell may have gaps between its marks, so its centre is a mean and needn't be a level. Weight in a distant band can pull a mark far out, and the centre too.", "Densities of states are of both spins, and are converged to about 5%, except beside narrow peaks and in dips. Those at the Fermi level are averaged over about 0.1 eV, so beside a steep edge they take in its tail.", "The empty d shell of Rb isn't projected on, though those of Ca, Sr and Ba are. So the other atoms' figures take in part of that weight, and can read up to about a fifth higher than they would beside one of those three.", "The rest of the states lies in shells that aren't named, such as most elements' outer s, or in no orbital, as between the atoms. Most metals' empty p shells aren't projected on, so their neighbours' counts and shares take in part of that weight.", "These states are calculated without spin–orbit coupling, which would split Rb 4p and Se 4p.", "The remaining notes are on the crystal's structure and ground state.", "r²SCAN+rVV10 can give a metal moments that are too large, or that the real one lacks, and can choose the wrong order."], "caution": "The crystal's structure or ground state is in some doubt; see the notes after the results.", "structure": {"cell": {"a": 9.122, "b": 3.729, "c": 9.365, "beta": 113.92}, "sites": [["Rb", "2e", 0.2049, 0.25, 0.2415], ["Be", "2e", 0.0823, 0.25, 0.6045], ["Ti", "2e", 0.6477, 0.25, 0.1239], ["Se", "2e", 0.1399, 0.25, 0.8565], ["Se", "2e", 0.5232, 0.25, 0.8293], ["Se", "2e", 0.8121, 0.25, 0.4569]], "relaxed_in": "r²SCAN+rVV10", "starting_structure": "a calculated one from the Alexandria database"}, "values": {"filled_shells": {"Rb 4p": {"electrons_per_atom": 6.0, "centre_eV": -12.04, "lower_mark_eV": -12.5, "upper_mark_eV": -11.9}, "Ti 3d": {"electrons_per_atom": 2.7, "centre_eV": -2.47, "lower_mark_eV": -6.3, "upper_mark_eV": -0.3}, "Se 4p": {"electrons_per_atom": 4.7, "centre_eV": -3.46, "lower_mark_eV": -5.4, "upper_mark_eV": -2.0}}, "states_at_the_fermi_level_per_eV_per_atom": 0.17, "mean_states_per_eV_per_atom_in_ranges_from_the_fermi_level": {"−1.5 to 0 eV": 0.14, "−0.3 to 0 eV": 0.21, "0 to 0.3 eV": 0.077, "0 to 1.5 eV": 0.37}, "shares_at_the_fermi_level_percent": {"Ti 3d": 82, "Se 4p": 13, "the rest": 5}, "states_at_the_fermi_level_per_eV_per_atom_of_its_element": {"Ti 3d": 0.82, "Se 4p": 0.044}}, "ground_state": {"method": "r²SCAN+rVV10", "program": "our DFT code", "energy_above_hull_meV_per_atom": 8, "magnetic_order": "ferromagnetic", "kind_of_order_is_decided_in_this_method": false}, "notes_on_the_results": {"notes": ["Within 1.5 eV of the Fermi level the density of states, per eV and atom and averaged over about 0.1 eV, is highest (0.83) at +1.00 eV. It stays above half of that from +0.78 to +1.38 eV. Unaveraged, it is under 0.002, as in a gap or a very light band, from about −1.07 to −0.67 eV.", "The remaining notes are on the crystal's structure and ground state.", "The magnetic order is undecided, since the lowest states are too close to rank with confidence.", "The ground state's bands, in r²SCAN+rVV10, touch or overlap only slightly, and that functional can close a real gap."]}, "run_times": {"this_property": ["Our DFT code, r²SCAN+rVV10 single point with density of states (12 atoms, 200 k-points, 1,152-point k-mesh for the density of states, spin-polarised): 73 s on 16 vCPUs (AMD EPYC)."]}}